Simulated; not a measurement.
{"formula": "Pd3Cd2In2", "space_group": "R-3m", "property": "electric field gradients and quadrupole couplings", "method": {"name": "r²SCAN", "program": "our DFT code", "known_error": "In our tests on 74 crystals, 83 quadrupole couplings of various elements lay typically 10% from the measured ones, and within 25% four times in five, though small ones can be far off."}, "notes": ["The gradients are for atoms at rest. Vzz is the tensor's principal value of largest size. A coupling is the size of eQVzz/h, for the isotope's tabulated quadrupole moment Q (Stone, IAEA, INDC(NDS)-0833, 2021). A site's number counts its element's sites in the structure's order.", "Spin–orbit coupling is left out, which can move the gradients at and beside In. In our tests it moved some heavy elements' by next to nothing, and Bi's in Bi₂Se₃ by over half."], "caution": "Some of these results are doubtful; see the notes after them.", "structure": {"cell": {"a": 4.548, "c": 22.108}, "sites": [["Pd", "3a", 0, 0, 0], ["Pd", "6c", 0, 0, 0.257], ["Cd", "6c", 0, 0, 0.1313], ["In", "6c", 0, 0, 0.3832]], "relaxed_in": "r²SCAN", "starting_structure": "a calculated one from the Alexandria database"}, "values": {"sites": {"Pd1": {"Vzz_1e21_V_per_m2": -0.64, "asymmetry": 0.0, "isotope": "105Pd", "quadrupole_coupling_size_MHz": 10.2, "highest_NQR_line_MHz": 3.05}, "Pd2": {"Vzz_1e21_V_per_m2": -1.24, "asymmetry": 0.0, "isotope": "105Pd", "quadrupole_coupling_size_MHz": 19.8, "highest_NQR_line_MHz": 5.93}, "Cd": {"Vzz_1e21_V_per_m2": -7.48, "asymmetry": 0.0}, "In": {"Vzz_1e21_V_per_m2": 11.9, "asymmetry": 0.0, "Vzz_axis": "along c (towards a neighbouring Pd)", "isotope": "115In", "quadrupole_coupling_size_MHz": 222, "highest_NQR_line_MHz": 37.0}}}, "ground_state": {"method": "r²SCAN", "program": "our DFT code", "energy_above_hull_meV_per_atom": 6, "magnetic_order": "none"}, "notes_on_the_results": {"notes": ["By Löwdin's projections, In's p orbital along the axis of Vzz holds 0.72 electrons, and the two across it 0.83 each on average. These counts move charge from anions to cations, so they compare only between sites with like neighbours, and to about 0.03 electron. In our tests an imbalance of under 0.2 electron followed the gradient poorly.", "The gradient at Pd1 and Pd2 is what is left of large parts that cancel. In our repeats of gradients over 0.3 × 10²¹ V/m² that passed our other checks, our DFT code's and VASP's sizes differed by over a quarter at 3 of 36 sites of Pd and 12 of 55 of Pt.", "At Pd1, Pd2 and Cd, a coarser mesh of k-points may change the gradient by up to a quarter, or by 0.04 × 10²¹ V/m² where it is small."]}, "run_times": {"this_property": ["Our DFT code, r²SCAN single point with electric field gradients (7 atoms, 2,916 k-points): 7 s on 16 vCPUs (AMD EPYC).", "Our DFT code, r²SCAN single point with electric field gradients (7 atoms, 1,372 k-points): 11 s on 4 vCPUs (AMD EPYC).", "Our DFT code, r²SCAN single point (7 atoms, 864 k-points): 11 s on 4 vCPUs (AMD EPYC).", "Together these used 3.3 vCPU-minutes."]}}